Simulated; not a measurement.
{"what": "The passage of one Sr atom through graphene with a single C vacancy whose 3 rim atoms are replaced by N.", "series": ["Metals through graphene with a single C vacancy whose 3 rim atoms are replaced by N (the metal changes)", "Sr through openings in graphene (the opening changes)"], "method": "Plane-wave PAW DFT in our DFT code, with a smooth cutoff about 510 eV, Gaussian smearing of 0.05 eV, a dipole correction and a search for lower electronic states at each minimum and top. Structures, and every value that names no other method, are from r²SCAN+rVV10 on a shifted 2×2 k-mesh, at its own lattice constant. The values of HSE06+rVV10, rev-vdW-DF2, RPBE are single points at those structures, and not their own minima or saddles. HSE06's rVV10 has our DFT code's own fitted damping. RPBE has no dispersion. Each value under energies includes the change that r²SCAN+rVV10 gave on a shifted 4×4 k-mesh. The periodic cell is neutral, with one guest, and the sheet free-standing, with no substrate, metal film or field. Energies are static, with no zero-point or thermal terms, and with collinear spin and no spin–orbit coupling.", "search": "The learned potential PET-MAD-S 1.6 proposed the structures: it dropped the atom on up to ten spots of each face (or of one, where they're alike) and put it at 16 random places in the sheet, all within 2.3 Å of the defect's middle, and relaxed 15 ways through, of which 2 had their minima relaxed in DFT. The minima and tops given here were then relaxed in r²SCAN+rVV10, with every atom free and the cell fixed, the tops by a climbing elastic band. The atom was also dropped into the widest channel in r²SCAN+rVV10 itself. The path is the lowest over all those hops, which may be joined through copies by symmetry. Hops that looked far lower than the highest weren't climbed. No path was tried on which the atom stays behind in place of one of the sheet's, so a lower route may exist.", "lab_check": "The barriers are unchecked, as we found no measured one for a metal's passage through a known opening. Against related measurements, mostly on supported sheets or bulk crystals, r²SCAN+rVV10 missed two of our marks. Taking a top under the free atom's energy plus 0.3 eV as passable, it gave 4 of 5 reported outcomes (3 of them inferred with DFT's help), but not the only one that was blocked, Au at bilayer silica. For K on graphene it gave a binding 46% (0.46 eV) stronger, and a height just over 7% lower, than those on graphite, against marks of 25% and 7%. It met our marks on 6 bond lengths in graphene's holes (1.2% off on average; 4 are EXAFS fits of N-doped carbon powders) and on adatoms' sites and magnetism (5 of 6 right, but not Co's site).", "known_errors": "The search can miss a lower path or minimum. A second one, with other random starts and twice the effort, moved 5 of 58 random cases' barriers by over 0.1 eV: one down by 0.4 eV (53%), and four up by 8 to 14%. Another learned potential led DFT to a barrier over 0.1 eV lower in 2 of 27 (by 4 to 5%), and to such a deeper minimum in 1 of 28 (by 7% of its binding). Cells about twice as large moved 10 barriers by 0.05 eV on average (1.5% of their mean, but 45% of the smallest), and their binding energies by up to 7%, though the cases that depend most on the k-mesh weren't among them. In 4 cases VASP, on the same structures, differed by up to 0.02 eV in the barrier (at most 8%) and up to 0.13 eV in the binding energy (29% of that one).", "definitions": "A minimum counts if the guest has pulled none of the sheet's atoms from its place and lies within 3.1 Å of the defect's axis, or else only where no other was found. A landing is the lowest such one that an atom dropped from that side relaxed into, which can lie within the sheet, or at which the proposed paths stopped at over 0.5 Å from the middle on that side, if the way from there has the same top. A barrier is the path's top over that landing, so it leaves out the energy to get away again afterwards. The binding energy is the free atom's and the empty sheet's, less that of the deepest minimum that counts, which needn't lie on the path. A height is over the sheet's middle plane, as that lies about the atom. The solid metal is fcc Sr.", "empty_sheet": {"cell": "N3C68", "unstrained_lattice_constant_A": 2.455, "faces_are_alike": true, "widest_straight_channel_radius_to_the_nuclei_A": 1.5, "buckling_A": 0.37, "cell_moment_muB": {"r²SCAN+rVV10": 1.0, "HSE06+rVV10": 1.0, "rev-vdW-DF2": 0.68, "RPBE": 0.87}, "work_function_of_the_upper_face_eV": 4.62, "about": "This is the lowest form that was found from starts near the plain cut. One whose atoms have hopped to other sites could be lower.", "largest_move_as_the_opening_relaxed_A": 0.21}, "free_atom_moment_muB": {"r²SCAN+rVV10": 0.0, "HSE06+rVV10": 0.0, "rev-vdW-DF2": 0.0, "RPBE": 0.0}, "energies": {"barrier_from_above_eV": {"r²SCAN+rVV10": 6.8, "HSE06+rVV10": 7.04, "rev-vdW-DF2": 6.63, "RPBE": 6.26}, "binding_energy_eV": {"r²SCAN+rVV10": 4.91, "HSE06+rVV10": 4.69, "rev-vdW-DF2": 4.44, "RPBE": 3.77}, "top_over_the_free_atom_eV": {"r²SCAN+rVV10": 1.88, "HSE06+rVV10": 2.35, "rev-vdW-DF2": 2.18, "RPBE": 2.5}, "deepest_minimum_over_the_solid_metal_eV": {"r²SCAN+rVV10": -2.93}, "top_over_the_solid_metal_eV": {"r²SCAN+rVV10": 3.86}, "deepest_minimum_over_an_adatom_on_the_perfect_sheet_eV": {"r²SCAN+rVV10": -3.66, "HSE06+rVV10": -3.68, "rev-vdW-DF2": -3.51, "RPBE": -3.41}, "top_over_an_adatom_on_the_perfect_sheet_eV": {"r²SCAN+rVV10": 3.14, "HSE06+rVV10": 3.36, "rev-vdW-DF2": 3.12, "RPBE": 2.86}}, "agreement": {"barrier_from_above": "The 4 functionals span 0.78 eV (11% of r²SCAN+rVV10's value), and agree on the sign.", "binding_energy": "The 4 functionals span 1.14 eV (23% of r²SCAN+rVV10's value), and agree on the sign.", "top_over_the_free_atom": "The 4 functionals span 0.62 eV (33% of r²SCAN+rVV10's value), and agree on the sign."}, "rates": {"about": "log₁₀ of the passages a second of an atom at the upper landing, by Arrhenius's law with an assumed, and not calculated, attempt frequency of 10¹³ per second. It leaves out getting away on the far side, and the atom's leaving by easier ways.", "at_100_C": {"r²SCAN+rVV10": -78.8, "HSE06+rVV10": -82.1, "rev-vdW-DF2": -76.5, "RPBE": -71.5, "spread_in_decades": 10.5}, "at_400_C": {"r²SCAN+rVV10": -37.9, "HSE06+rVV10": -39.7, "rev-vdW-DF2": -36.6, "RPBE": -33.9, "spread_in_decades": 5.8}}, "landing_from_above": {"height_A": 1.85, "nearest_neighbours_A": {"N": [2.32, 2.32, 2.32]}, "guest_hirshfeld_moment_muB": 0.0, "guest_bader_charge_e": 1.56, "largest_move_of_a_sheet_atom_A": 0.49, "cell_moment_muB": {"r²SCAN+rVV10": 0.0, "HSE06+rVV10": 0.0, "rev-vdW-DF2": 0.0, "RPBE": 0.0}, "work_function_of_the_upper_face_eV": 2.24}, "top_of_the_path": {"height_A": 0.22, "nearest_neighbours_A": {"C": [2.26, 2.4, 2.68, 2.73, 2.77, 2.83], "N": [2.28, 2.29, 2.62]}, "guest_hirshfeld_moment_muB": 0.01, "guest_bader_charge_e": 1.53, "sheet_bonds_opened": ["C–N from 1.33 to 3.89 Å"], "largest_move_of_a_sheet_atom_A": 2.41, "cell_moment_muB": {"r²SCAN+rVV10": 1.0, "HSE06+rVV10": 1.0, "rev-vdW-DF2": 1.0, "RPBE": 1.0}, "work_function_of_the_upper_face_eV": 4.34, "energy_of_bending_the_sheet_alone_eV": 6.98}, "path": {"about": "From above to below, in r²SCAN+rVV10, without the finer mesh. Energies count from the landing from above, and the images' include the smearing's entropy.", "steps": [{"minimum_eV": 0.0, "height_A": 1.85, "nearest_neighbours_A": {"N": [2.32, 2.32, 2.32]}}, {"hop": "climbed", "top_eV": 6.71, "images_height_A": [1.85, 1.75, 1.75, 1.7, 0.22, -1.31, -1.57, -1.84, -1.85], "images_eV": [0.0, 0.19, 3.7, 4.06, 6.71, 4.25, 3.64, 1.36, 0.0], "images_cell_moment_muB": [0.0, 0.0, 1.0, 1.0, 1.0, 1.0, 1.0, 0.0, 0.0]}, {"minimum_eV": 0.0, "height_A": -1.85, "nearest_neighbours_A": {"N": [2.32, 2.32, 2.32]}}], "crosses_this_far_from_the_axis_A": 0.9, "higher_paths_tops_eV": [7.8]}, "structures": {"about": "Cartesian positions in Å, from r²SCAN+rVV10, of the guest and of 24 of the sheet's atoms about its way.", "cell": [[14.728, 0.0, 0.0], [-7.364, 12.755, 0.0], [0.0, 0.0, 14.0]], "empty": ["N 1.30 -0.75 -0.04", "C -1.17 2.14 -0.05", "N -0.01 1.50 -0.17", "C -1.22 3.56 -0.01", "C 1.27 -2.08 0.02", "C 2.47 -2.84 0.02", "C 2.44 -0.06 -0.05", "C 3.70 -0.72 -0.03", "C 1.16 2.13 -0.10", "C 2.41 1.39 -0.09", "C 0.00 4.27 -0.02", "C 1.22 3.56 -0.03", "C 3.70 -2.13 0.00", "C 4.91 -0.01 -0.03", "C 3.64 2.10 -0.06", "C -3.69 -0.72 0.01", "C -3.69 -2.13 0.02", "C -2.47 -2.83 0.03", "C -2.44 -0.05 0.07", "N -1.30 -0.74 0.20", "C -2.41 1.39 0.01", "C 0.00 -4.20 0.05", "C -1.26 -2.08 0.10", "C 0.00 -2.78 0.07"], "landing_from_above": ["Sr 0.00 -0.01 2.04", "N 1.34 -0.77 0.30", "C -1.19 2.16 0.16", "N 0.00 1.54 0.31", "C -1.23 3.56 0.01", "C 1.27 -2.11 0.15", "C 2.47 -2.85 0.00", "C 2.46 -0.05 0.15", "C 3.70 -0.72 0.00", "C 1.19 2.16 0.17", "C 2.42 1.40 0.18", "C 0.00 4.27 -0.03", "C 1.23 3.57 0.01", "C 3.70 -2.13 -0.04", "C 4.92 0.00 -0.03", "C 3.66 2.11 0.08", "C -3.70 -0.72 0.01", "C -3.70 -2.13 -0.03", "C -2.47 -2.85 0.01", "C -2.47 -0.05 0.16", "N -1.33 -0.77 0.30", "C -2.42 1.40 0.17", "C 0.00 -4.22 0.07", "C -1.27 -2.11 0.16", "C 0.00 -2.79 0.17"], "top_of_the_path": ["Sr 0.76 -0.40 -0.06", "N 2.19 -0.48 -2.26", "C -1.20 2.16 -0.33", "N -0.04 1.61 -0.79", "C -1.24 3.57 -0.21", "C 1.26 -2.31 1.05", "C 2.40 -2.86 0.41", "C 2.77 0.09 -1.29", "C 3.69 -0.71 -0.40", "C 1.19 2.21 -0.75", "C 2.48 1.50 -0.86", "C -0.01 4.28 -0.26", "C 1.22 3.59 -0.41", "C 3.61 -2.10 0.02", "C 4.91 0.01 -0.26", "C 3.68 2.16 -0.49", "C -3.71 -0.73 0.28", "C -3.72 -2.15 0.35", "C -2.50 -2.88 0.49", "C -2.45 -0.07 0.32", "N -1.37 -0.79 0.70", "C -2.39 1.37 0.00", "C -0.04 -4.29 0.48", "C -1.31 -2.16 0.75", "C -0.01 -2.91 0.83"]}, "run_times": ["relaxation with r²SCAN+rVV10 in our DFT code (2 atoms): 4 s on 8 vCPUs (AMD EPYC).", "starting structures, relaxed by the learned potential PET-MAD-S 1.6 (71 atoms): 63 s on 4 vCPUs (AMD EPYC).", "r²SCAN+rVV10 relaxations in our DFT code, with searches for lower electronic states, 9 runs (71 to 72 atoms): 108 to 317 s each on 16 vCPUs (AMD EPYC).", "a search for resting places and paths, by the learned potential PET-MAD-S 1.6 (72 atoms): 443 s on 8 vCPUs (Intel Xeon).", "r²SCAN+rVV10 climbing elastic band in our DFT code, with a search for lower electronic states at its top, 3 runs (72 atoms): 398 to 2,234 s each on 16 vCPUs (AMD EPYC).", "single points in our DFT code, with searches for lower electronic states, by r²SCAN+rVV10, rev-vdW-DF2, RPBE, 4 runs (1 to 72 atoms): 69 to 596 s each on 16 vCPUs (AMD EPYC).", "HSE06+rVV10 single point in our DFT code, started from r²SCAN+rVV10's, with searches for lower electronic states, 4 runs (1 to 72 atoms): 14 to 43 s each on one H200.", "single points in our DFT code, with searches for lower electronic states, by r²SCAN+rVV10 (71 atoms): 137 s on 16 vCPUs (AMD EPYC).", "r²SCAN+rVV10 relaxation of the solid metal in our DFT code (1 atoms): 63 s on 8 vCPUs (AMD EPYC)."]}